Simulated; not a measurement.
{"formula": "VRh4CuGa2", "space_group": "P4/mmm", "property": "relaxed structure and formation energy", "method": {"name": "r²SCAN", "program": "dft", "known_error": "On magnetic metals in our tests, it missed measured formation enthalpies by 0.08 eV per atom and volumes by 2% on average. Its competing phases and elements may have used one too. Put on one zero, their energies agreed within 0.13 meV per atom in nine of ten, but about one magnetic run in fifty ended in another state."}, "notes": ["A learned potential took the relaxation's first steps, and DFT finished it. No distortion of lower symmetry was looked for, except any that an order of spins or orbitals brings, so the crystal may be unstable against one.", "The hull is built from a list of measured and predicted phases of these elements, in the same method. Most of those were relaxed by a learned potential and then loosely by DFT, which in a few left the potential's cell as it was.", "In our tests the cohesive energies of 22 transition metals missed by 0.4 eV per atom on average, and a compound carries its elements' errors in proportion.", "The states at the Fermi level are averaged over about 0.1 eV.", "A label such as Ga1 counts that element's sites, in the structure's order.", "The formation energy is relative to bcc V, fcc Rh, fcc Cu and α-Ga.", "Our list of phases has no other structure of this formula, so none was compared.", "r²SCAN can give a metal moments that are too large, or that the real one lacks, and can choose the wrong order."], "caution": "Some of these results are doubtful; see the notes after them.", "structure": {"cell": {"a": 4.202, "c": 6.03}, "sites": [["V", "1a", 0, 0, 0], ["Rh", "4i", 0, 0.5, 0.2469], ["Cu", "1d", 0.5, 0.5, 0.5], ["Ga", "1b", 0, 0, 0.5], ["Ga", "1c", 0.5, 0.5, 0]], "relaxed_in": "r²SCAN", "before_relaxation": {"source": "a calculated one from the Open Quantum Materials Database", "space_group": "P4/mmm", "cell": {"a": 4.212, "c": 6.16}, "sites": [["V", "1a", 0, 0, 0], ["Rh", "4i", 0, 0.5, 0.2457], ["Cu", "1d", 0.5, 0.5, 0.5], ["Ga", "1b", 0, 0, 0.5], ["Ga", "1c", 0.5, 0.5, 0]]}}, "values": {"formation_energy_eV_per_atom": -0.559, "energy_above_hull_meV_per_atom": 0, "cohesive_energy_eV_per_atom": 5.06, "band_gap_eV": 0.0, "states_at_fermi_level_per_eV_per_atom": 0.37, "unenhanced_sommerfeld_coefficient_mJ_per_K2_per_mol_of_atoms": 0.87, "density_g_per_cm3": 10.38, "volume_Å3_per_atom": 13.31, "magnetic_order": "ferromagnetic", "kind_of_order_is_decided_in_this_method": true, "net_moment_μB_per_formula_unit": 0.68, "dimensions_of_bonding": 3, "is_polar": false, "nearest_neighbours_Å": {"Rh–Ga": 2.57, "V–Rh": 2.57, "Rh–Cu": 2.6}, "neighbours": {"V": "8 Rh at 2.57 Å and 6 Ga (4 at 2.97 and 2 at 3.02 Å)", "Rh": "2 V at 2.57 Å, 4 Ga (2 at 2.57 and 2 at 2.60 Å), 2 Cu at 2.60 Å and 6 Rh (4 at 2.97, 1 at 2.98 and 1 at 3.05 Å)", "Cu": "8 Rh at 2.60 Å and 6 Ga (4 at 2.97 and 2 at 3.02 Å)", "Ga1": "8 Rh at 2.60 Å, 4 Cu at 2.97 Å and 2 V at 3.02 Å", "Ga2": "8 Rh at 2.57 Å, 4 V at 2.97 Å and 2 Cu at 3.02 Å"}, "lowest_mixture_of_other_formulas": [{"formula": "Rh4CuGa3", "space_group": "R-3m", "share_of_atoms": 0.429, "formation_energy_eV_per_atom": -0.626, "structure_is_by_analogy": true}, {"formula": "Rh2VGa", "space_group": "I4/mmm", "share_of_atoms": 0.357, "formation_energy_eV_per_atom": -0.622, "structure_is_from": "OQMD"}, {"formula": "VRh3", "space_group": "P6_3/mmc", "share_of_atoms": 0.143, "formation_energy_eV_per_atom": -0.424, "structure_is_from": "the Materials Project"}, {"formula": "Cu", "share_of_atoms": 0.071}], "energy_above_that_mixture_meV_per_atom": -8}, "notes_on_the_results": {"notes": ["The VRh₃ in the mixture lies 9 meV per atom below a measured form, which is in space group Pm-3m (COD 1523066).", "In its magnetic order, a distortion shifts atoms by up to 0.01 Å, which is averaged out in the structure that is given."]}, "run_times": {"relaxation_and_ground_state": ["The learned potential PET-OMat, first guess at the structure, which DFT may not use (8 atoms): 11 s on 4 vCPUs (AMD EPYC).", "r²SCAN single point, 13 runs: from 9 s (8 atoms, 392 k-points, light settings) to 48 s (16 atoms, 196 k-points, spin-polarised, light settings) on 4 vCPUs (AMD EPYC), summing to 4.3 min.", "r²SCAN single point, 4 runs (spin-polarised): from 21 s (16 atoms, 392 k-points) to 2.9 min (32 atoms, 216 k-points, light settings) on 16 vCPUs (AMD EPYC), summing to 4.3 min.", "r²SCAN relaxation, 3 runs (spin-polarised): from 24 s (8 atoms, 392 k-points, 7 steps) to 25 s (16 atoms, 192 k-points, 5 steps) on 16 vCPUs (AMD EPYC), summing to 74 s.", "r²SCAN single point with band energies (16 atoms, 392 k-points, bands at 123 k-points, spin-polarised): 35 s on 16 vCPUs (AMD EPYC).", "Together these used 1.9 vCPU-hours."]}}